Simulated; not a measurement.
{"formula": "YAgF4", "space_group": "I4_1md", "property": "electric field gradients and quadrupole couplings", "method": {"name": "r²SCAN", "program": "dft", "known_error": "In our tests on 74 crystals, 83 quadrupole couplings of various elements lay typically 10% from the measured ones, and within 25% four times in five, though small ones can be far off."}, "notes": ["The gradients are for atoms at rest. Vzz is the tensor's principal value of largest size. A site's number counts its element's sites in the structure's order.", "The remaining notes are on the crystal's structure and ground state.", "r²SCAN puts Cu's and Ag's filled d levels too high, so such a compound's gap is typically 1 to 2 eV too narrow, and can close."], "caution": "Some of these results are doubtful; see the notes after them.", "values": {"sites": {"Ag": {"Vzz_1e21_V_per_m2": -9.87, "asymmetry": 0.75, "Vzz_axis": "at right angles to c (towards a neighbouring F)"}, "Y": {"Vzz_1e21_V_per_m2": -4.34, "asymmetry": 0.74}, "F1": {"Vzz_1e21_V_per_m2": 4.08, "asymmetry": 0.75}, "F2": {"Vzz_1e21_V_per_m2": 2.4, "asymmetry": 0.98}}}, "structure": {"cell": {"a": 7.39, "c": 7.483}, "sites": [["Ag", "4a", 0, 0, 0], ["Y", "4a", 0, 0, 0.4875], ["F", "8b", 0, 0.1977, 0.2816], ["F", "8b", 0, 0.2017, 0.709]], "relaxed_in": "r²SCAN", "starting_structure": "a calculated one from the Alexandria database"}, "ground_state": {"method": "r²SCAN", "program": "dft", "energy_above_hull_meV_per_atom": 135, "magnetic_order": "none"}, "notes_on_the_results": {"notes": ["By Löwdin's projections, Ag's d orbitals hold 9.95 electrons, and dxy + dx²−y² − (dxz + dyz)/2 − dz² is +0.03, with z along the axis of Vzz. These counts move charge from anions to cations, so they compare only between sites with like neighbours, and to about 0.03 electron. A positive imbalance makes Vzz more positive, but uneven p orbitals, which aren't counted, often outweigh it.", "Where the asymmetry is near 1, Vzz's sign and axis say little.", "The remaining notes are on the crystal's structure and ground state.", "The crystal lies 135 meV per atom above another structure of this formula, one built by analogy with a form of KGdF₄, in space group Pnma."]}, "run_times": {"this_property": ["r²SCAN single point with electric field gradients (12 atoms, 192 k-points): 19 s on 4 vCPUs (Intel Xeon).", "r²SCAN single point (12 atoms, 192 k-points): 16 s on 4 vCPUs (Intel Xeon).", "Together these used 2.3 vCPU-minutes."]}}